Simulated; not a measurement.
{"material": "amorphous Sn₃₉Hf₂₁In₂₀Mg₂₀ oxide", "family": "amorphous oxide semiconductors", "design": {"base": "Sn", "second": "Mg", "second_percent": 20, "third": "In", "third_percent": 20, "fourth": "Hf", "fourth_percent": 21}, "nominal_atomic_percent": {"Hf": 7.78, "In": 7.41, "Mg": 7.41, "O": 62.96, "Sn": 14.44}, "method": "One cell of this glass, which learned potentials quenched from the melt and DFT then relaxed. One cell's values scatter about the glass's. Springs kept the hot anions from pairing. So fast a quench leaves more disorder than a real glass has, and the composition may really crystallise or unmix. VASP then calculated the cells in r²SCAN+rVV10 at one k-point, without spin. A cell counts as relaxed if no force is over 0.15 eV/Å. A learned potential proposes how the ions follow a strain or a field, and directions in which it slides are pinned. That can leave one cell's modulus a fifth too high. The moduli are Voigt's averages, an upper bound. Neighbours are counted within 1.32 times the cation's usual distance to its three nearest anions, and their means are over the cations. The mean bond length averages each kind of bond's median. The formation energy is from the elements' crystals and molecules, whose runs had their own cutoff and k-meshes, with no correction. The electrons' responses are plain r²SCAN's. The spectrum is of independent electrons on a finer mesh, with the empty bands raised by HSE06's shift. Tauc's line is fitted where α is 30,000 to 200,000 per cm, and no gap is given where it ends well below the cells' lowest transitions. The index is at 633 nm, from ε∞ in a finite field, with that spectrum's dispersion.", "check_against_measurements": {"summary": "Against measurements on dense films and bulk glasses of oxides and oxynitrides, this method's mean error, and its root-mean-square error in a change, were: density 1% low and 5% (45 cases); Young's modulus 18% low and 21% (29 cases); index 1% high and 3% (34 cases); dielectric constant κ 3% low and 37% (76 cases); Tauc gap 13% low and 23% (31 cases, and 1 with no value). Over amorphous materials of all sorts, they were 1% high and 2% for 50 bond lengths, and 1% high and 13% for 53 coordination numbers. No formation energy or thermal conductivity was compared.", "properties": {"density": {"bar": "met", "least_change_taken_as_resolved": "12%"}, "Young's modulus": {"bar": "missed, with an error in a change of 21% (23% among films), against a bar of 11% and 64% for predicting no change", "least_change_taken_as_resolved": "26%"}, "refractive index": {"bar": "missed, with an error in a change of 4.1% among films, against a bar of 3.5% and 19% for predicting no change", "least_change_taken_as_resolved": "7%"}, "dielectric constant κ": {"bar": "missed, with an error in a change of 37% (45% among films), against a bar of 15% and 90% for predicting no change", "least_change_taken_as_resolved": "57%"}, "mean bond length": {"bar": "missed, with an error in a change of 2.7% among films, against a bar of 2% and 22% for predicting no change", "least_change_taken_as_resolved": "4%"}, "mean coordination number": {"bar": "missed, with an error in a change of 13% (15% among films), against a bar of 10% and 69% for predicting no change", "least_change_taken_as_resolved": "17%"}}}, "atoms_in_the_cell": {"Hf": 8, "In": 6, "Mg": 8, "O": 63, "Sn": 15}, "density_g_per_cm3": 6.805, "youngs_modulus_gpa": 129.369, "mean_coordination": 5.784, "mean_bond_length_angstrom": 2.081, "formation_energy_ev_per_atom": -2.412, "bulk_modulus_gpa": 120.62, "shear_modulus_gpa": 48.957, "failures": [], "structure_from_the_learned_potential": {"cubic_cell_side_angstrom": 10.763, "positions_angstrom": {"Hf": [[10.214, 6.521, 3.471], [3.858, 9.833, 0.344], [8.601, 5.526, 8.776], [5.979, 1.138, 5.937], [0.513, 9.367, 1.932], [7.192, 6.576, 5.914], [8.745, 7.603, 0.536], [9.11, 2.016, 8.01]], "In": [[2.62, 1.937, 6.152], [5.172, 3.908, 4.203], [1.87, 4.223, 3.126], [0.933, 1.81, 0.058], [5.905, 4.966, 0.273], [0.697, 5.714, 0.364]], "Mg": [[10.532, 1.594, 4.526], [5.959, 7.906, 9.62], [3.497, 9.613, 7.733], [8.993, 0.546, 0.428], [0.093, 4.665, 6.055], [1.742, 9.296, 4.901], [6.585, 6.755, 2.965], [9.837, 9.465, 5.404]], "O": [[3.573, 8.78, 5.903], [4.607, 2.41, 2.872], [9.466, 10.467, 7.34], [0.945, 0.405, 5.805], [1.617, 3.649, 6.823], [9.326, 0.027, 4.094], [6.821, 5.141, 4.266], [5.266, 5.672, 6.563], [7.155, 7.162, 7.939], [0.867, 5.509, 4.444], [4.548, 7.875, 0.266], [0.129, 1.346, 8.817], [7.109, 6.682, 10.617], [2.305, 8.712, 1.172], [0.14, 10.712, 0.585], [9.095, 5.756, 4.991], [0.073, 8.393, 3.841], [4.875, 3.095, 0.22], [7.66, 4.757, 6.804], [8.368, 8.274, 5.92], [9.37, 3.73, 8.761], [9.368, 5.475, 10.732], [0.555, 8.711, 6.484], [1.567, 10.492, 3.266], [1.814, 2.432, 4.302], [4.768, 9.537, 9.17], [10.714, 4.873, 2.131], [10.36, 5.839, 7.567], [9.612, 7.769, 9.135], [8.436, 6.652, 2.346], [4.183, 10.444, 2.353], [6.791, 2.425, 4.551], [10.706, 7.449, 1.307], [4.696, 2.876, 6.093], [1.761, 9.101, 8.719], [7.471, 9.259, 9.742], [7.108, 3.715, 1.513], [5.156, 5.832, 2.013], [3.994, 0.534, 4.938], [2.427, 5.508, 1.488], [9.359, 3.08, 3.45], [2.422, 6.44, 7.021], [3.355, 7.894, 3.614], [2.754, 0.738, 7.833], [6.632, 10.324, 7.268], [5.204, 1.701, 8.405], [9.749, 2.837, 6.034], [6.769, 4.531, 9.197], [6.366, 8.758, 2.651], [5.503, 0.416, 0.256], [1.975, 3.388, 9.782], [1.658, 6.266, 9.442], [5.679, 7.501, 4.814], [8.032, 1.165, 9.547], [2.838, 0.731, 10.557], [4.122, 4.124, 8.619], [7.232, 2.268, 7.097], [6.447, 10.476, 4.569], [1.994, 2.472, 1.791], [7.61, 0.965, 1.866], [9.787, 2.393, 0.548], [8.963, 9.386, 1.547], [3.534, 5.125, 4.28]], "Sn": [[4.838, 9.338, 4.067], [3.558, 7.06, 1.782], [3.682, 2.268, 9.57], [8.232, 8.938, 7.855], [6.337, 0.193, 9.185], [7.786, 10.148, 3.055], [8.254, 3.754, 4.983], [2.284, 4.768, 8.252], [5.968, 1.965, 1.479], [2.932, 1.184, 3.061], [0.72, 7.451, 8.019], [5.851, 3.881, 7.551], [3.807, 6.7, 5.526], [9.091, 3.829, 1.594], [0.784, 10.597, 7.73]]}}, "structure_relaxed_by_dft": {"cubic_cell_side_angstrom": 10.756, "positions_angstrom": {"Hf": [[10.216, 6.514, 3.476], [3.841, 9.822, 0.332], [8.604, 5.522, 8.777], [5.965, 1.139, 5.929], [0.507, 9.356, 1.947], [7.201, 6.57, 5.892], [8.75, 7.6, 0.527], [9.1, 2.015, 7.997]], "In": [[2.63, 1.949, 6.145], [5.176, 3.912, 4.164], [1.874, 4.216, 3.131], [0.921, 1.819, 0.075], [5.894, 4.964, 0.267], [0.703, 5.686, 0.36]], "Mg": [[10.533, 1.6, 4.516], [5.957, 7.892, 9.602], [3.506, 9.613, 7.721], [8.983, 0.57, 0.428], [0.08, 4.67, 6.051], [1.743, 9.311, 4.915], [6.585, 6.746, 2.946], [9.835, 9.465, 5.406]], "O": [[3.569, 8.772, 5.905], [4.608, 2.395, 2.857], [9.458, 10.466, 7.35], [0.938, 0.407, 5.807], [1.593, 3.642, 6.819], [9.33, 0.029, 4.089], [6.825, 5.144, 4.259], [5.274, 5.684, 6.565], [7.172, 7.151, 7.931], [0.884, 5.52, 4.452], [4.527, 7.852, 0.242], [0.118, 1.348, 8.834], [7.104, 6.684, 10.62], [2.304, 8.71, 1.187], [0.124, 10.714, 0.608], [9.102, 5.749, 4.999], [0.068, 8.397, 3.848], [4.871, 3.085, 0.188], [7.657, 4.758, 6.802], [8.363, 8.274, 5.904], [9.374, 3.728, 8.749], [9.36, 5.47, 10.732], [0.557, 8.707, 6.49], [1.565, 10.492, 3.27], [1.822, 2.427, 4.298], [4.764, 9.53, 9.167], [10.72, 4.869, 2.148], [10.365, 5.84, 7.576], [9.607, 7.76, 9.146], [8.44, 6.606, 2.343], [4.179, 10.421, 2.349], [6.786, 2.418, 4.544], [10.711, 7.436, 1.305], [4.689, 2.881, 6.07], [1.772, 9.105, 8.724], [7.471, 9.256, 9.736], [7.092, 3.711, 1.511], [5.15, 5.816, 2.019], [4.001, 0.528, 4.944], [2.425, 5.5, 1.494], [9.352, 3.081, 3.452], [2.423, 6.435, 7.018], [3.366, 7.872, 3.615], [2.755, 0.754, 7.836], [6.629, 10.322, 7.261], [5.196, 1.689, 8.382], [9.749, 2.827, 6.036], [6.761, 4.537, 9.186], [6.369, 8.743, 2.647], [5.488, 0.409, 0.255], [1.955, 3.398, 9.777], [1.673, 6.269, 9.443], [5.686, 7.498, 4.811], [8.015, 1.186, 9.548], [2.822, 0.729, 10.553], [4.099, 4.111, 8.581], [7.228, 2.271, 7.085], [6.445, 10.473, 4.565], [2.004, 2.475, 1.784], [7.597, 0.955, 1.861], [9.768, 2.41, 0.568], [8.96, 9.36, 1.567], [3.53, 5.112, 4.286]], "Sn": [[4.84, 9.33, 4.064], [3.555, 7.05, 1.778], [3.662, 2.259, 9.538], [8.221, 8.94, 7.844], [6.333, 0.196, 9.183], [7.781, 10.142, 3.059], [8.246, 3.739, 4.988], [2.258, 4.765, 8.244], [5.962, 1.965, 1.458], [2.934, 1.182, 3.049], [0.735, 7.454, 8.026], [5.843, 3.885, 7.538], [3.806, 6.69, 5.519], [9.074, 3.857, 1.609], [0.788, 10.606, 7.739]]}}, "run_times": ["melt and quench on the learned potential PET-MAD-S 1.6 (with VASP's single points, to correct its pressure), 6 runs (97 to 100 atoms): 2,759 to 5,559 s each on 16 vCPUs (AMD EPYC, Intel Xeon).", "r²SCAN+rVV10 relaxation in VASP, 6 runs (97 to 100 atoms): 665 to 3,391 s each on 16 vCPUs (AMD EPYC, Intel Xeon).", "r²SCAN response to a field in VASP, 4 runs (97 to 100 atoms): 941 to 1,748 s each on 16 vCPUs (AMD EPYC, Intel Xeon).", "r²SCAN+rVV10 force constants in VASP, 4 runs (97 to 100 atoms): 879 to 1,265 s each on 16 vCPUs (AMD EPYC, Intel Xeon).", "r²SCAN+rVV10 elastic constants in VASP, 6 runs (97 to 100 atoms): 1,313 to 1,767 s each on 16 vCPUs (AMD EPYC).", "HSE06 levels in VASP, 4 runs (97 to 100 atoms): 216 to 403 s each on 16 vCPUs (AMD EPYC).", "r²SCAN optical spectrum in VASP, 4 runs (97 to 100 atoms): 1,403 to 2,082 s each on 16 vCPUs (AMD EPYC, Intel Xeon)."]}